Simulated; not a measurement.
{"formula": "LaNbO3(TeO3)", "space_group": "P-1", "property": "Bader charges", "method": {"name": "r²SCAN, with Bader's analysis of the density", "program": "our DFT code", "known_error": "In our tests on over 100 crystals, our DFT code's and VASP's mean charges of an element differed by 0.01 e in the median, and by about 0.3 e at most, in perchlorates, where our DFT code's match a calculation with all the electrons."}, "notes": ["Sites are numbered by element in the order of the structure's list, and are given only where an element's atoms differ by 0.05 e or more.", "A Bader charge is not an oxidation state: in a salt it's usually smaller, and in an alloy it also counts how the atoms share the space.", "Our own script averages the atoms' charges, and gives any maximum of the density on a bond between two like atoms of a non-metal or metalloid to those atoms.", "The values leave out spin–orbit coupling.", "The remaining notes are on the crystal's structure and ground state.", "In a wide-gap oxide of Ti, V, Nb, Ta, Mo or W, the gap in r²SCAN is typically 0 to 15% below the measured edge of absorption, by our tests."], "values": {"mean_charges_e": {"La": 2.26, "Nb": 2.82, "Te": 2.39, "O": -1.25}, "charges_of_unlike_sites_e": {"O1": -1.28, "O2": -1.28, "O3": -1.28, "O4": -1.29, "O5": -1.27, "O6": -1.12, "O7": -1.1, "O8": -1.29, "O9": -1.31, "O10": -1.28, "O11": -1.25, "O12": -1.19}, "mean_basin_volumes_Å3": {"La": 18.1, "Nb": 9.6, "Te": 17.4, "O": 14.3}}, "structure": {"cell": {"a": 6.81, "b": 7.438, "c": 10.794, "alpha": 79.72, "beta": 76.99, "gamma": 89.75}, "sites": [["La", "2i", 0.1713, 0.2158, 0.1546], ["La", "2i", 0.2608, 0.3601, 0.495], ["Nb", "2i", 0.315, 0.0445, 0.8027], ["Nb", "2i", 0.3261, 0.5402, 0.8003], ["Te", "2i", 0.1696, 0.7012, 0.2003], ["Te", "2i", 0.236, 0.87, 0.4977], ["O", "2i", 0.0004, 0.101, 0.7874], ["O", "2i", 0.0072, 0.4804, 0.8195], ["O", "2i", 0.0319, 0.1787, 0.4043], ["O", "2i", 0.1058, 0.6269, 0.3837], ["O", "2i", 0.2131, 0.7848, 0.8179], ["O", "2i", 0.2493, 0.0663, 0.969], ["O", "2i", 0.3177, 0.4459, 0.9643], ["O", "2i", 0.3185, 0.0419, 0.5895], ["O", "2i", 0.3486, 0.6509, 0.5731], ["O", "2i", 0.3564, 0.3149, 0.7193], ["O", "2i", 0.3956, 0.3897, 0.2583], ["O", "2i", 0.4156, 1.0019, 0.2193]], "relaxed_in": "r²SCAN", "starting_structure": "a measured one from the Crystallography Open Database"}, "ground_state": {"method": "r²SCAN", "program": "our DFT code", "energy_above_hull_meV_per_atom": 0, "magnetic_order": "none"}, "run_times": {"this_property": ["Our DFT code, r²SCAN single point with Bader charges (36 atoms, 84 k-points): 31 s on 16 vCPUs (AMD EPYC)."]}}